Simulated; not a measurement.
{"formula": "Cu8Ag", "space_group": "I4/mmm", "property": "electric field gradients and quadrupole couplings", "method": {"name": "r²SCAN", "program": "dft", "known_error": "In our tests on 74 crystals, 83 quadrupole couplings of various elements lay typically 10% from the measured ones, and within 25% four times in five, though small ones can be far off."}, "caution": "Some of these results are doubtful; see the notes after them.", "structure": {"cell": {"a": 2.622, "c": 31.738}, "sites": [["Cu", "4e", 0, 0, 0.1169], ["Cu", "4e", 0, 0, 0.2234], ["Cu", "4e", 0, 0, 0.3299], ["Cu", "4e", 0, 0, 0.4362], ["Ag", "2a", 0, 0, 0]], "relaxed_in": "r²SCAN", "starting_structure": "a calculated one from the Open Quantum Materials Database"}, "values": {"sites": null}, "ground_state": {"method": "r²SCAN", "program": "dft", "energy_above_hull_meV_per_atom": 45, "magnetic_order": "none"}, "notes_on_the_results": {"notes": ["The gradients are for atoms at rest. Vzz is the tensor's principal value of largest size, in 10²¹ V/m², and η its asymmetry. C_Q is the size of eQVzz/h, for ⁶³Cu, which has spin 3/2 and Q = −220 mb (Stone, IAEA, INDC(NDS)-0833, 2021). A site's number counts its element's sites in the structure's order. None is given as a value, since a gradient at Cu didn't settle.", "The gradient at Cu1 didn't settle, since its Vzz of about +0.03 changes by 0.07 on a coarser mesh of k-points.", "The gradient at Cu2 didn't settle, since its Vzz of about −0.01 changes by 0.07 on a coarser mesh of k-points.", "At Cu3, Vzz = +0.085 along c and η = 0, so ⁶³Cu has C_Q = 0.455 MHz and its NQR line at 0.227 MHz.", "The gradient at Cu4 didn't settle, since its Vzz of about −0.14 changes by 0.05 on a coarser mesh of k-points.", "By Löwdin's projections, Cu3's d orbitals hold 9.81 electrons, and dxy + dx²−y² − (dxz + dyz)/2 − dz² is 0.00, with z along the axis of Vzz. These counts move charge from anions to cations, so they compare only between sites with like neighbours, and to about 0.03 electron. A positive imbalance makes Vzz more positive, but uneven p orbitals, which aren't counted, often outweigh it.", "Vzz at other sites: Ag +1.37.", "At another element's site that isn't called unsure, a coarser mesh of k-points may change the gradient by up to a quarter, or by 0.04 × 10²¹ V/m² where it is small."]}, "run_times": {"this_property": ["r²SCAN single point with electric field gradients (9 atoms, 3,872 k-points): 36 s on 16 vCPUs (AMD EPYC).", "r²SCAN single point with electric field gradients (9 atoms, 1,800 k-points): 49 s on 4 vCPUs (AMD EPYC).", "r²SCAN single point (9 atoms, 784 k-points): 43 s on 4 vCPUs (AMD EPYC).", "Together these used 16 vCPU-minutes."]}}